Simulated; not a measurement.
{"formula": "Y3Ga4Al2", "space_group": "C2/m", "property": "optical response and colour of a metal", "method": {"name": "r²SCAN", "program": "dft", "known_error": "In our tests on 21 metals, its reflectance near 633 nm missed the measured one by 4 percentage points in the median, but by 19 to 28 in copper, TiN and AuAl₂, and in an earlier test by 38 in VN."}, "notes": ["The spectrum is that of independent particles, without local fields or spin–orbit coupling. The free electrons' damping isn't calculated, but taken as 0.1 eV. The transitions between bands are smeared by 0.1 eV, and their lifetimes, which would smooth peaks and dips, are left out.", "A reflectance is a flat surface's at normal incidence, and the colour is that of its mirror reflection in daylight. They and ε are means over polarisations. The film is free-standing and has that mean ε, and the sunlight is AM1.5G. The sphere is far smaller than the wavelength, and a value for a range is a mean over photon energy. The dip is the lowest clear local minimum from 390 to 750 nm, and its place is only rough.", "The lowest plasmon is taken as the first energy at which ε₁ rises through zero with an ε₂ under 2, or under 5 if that zero is sharp. The strongest peak of energy loss can lie far higher. Over 8 eV ε₁ often grazes zero, so the plasmon can be many eV wide, and another zero could have counted. Its energy hasn't been tested against measurement."], "values": {"unscreened_plasma_energy_of_free_electrons_eV": 4.29, "least_unscreened_plasma_energy_over_polarisations_eV": 3.77, "polarisation_of_plasmon_and_onset": "in the direction in which the crystal conducts best", "lowest_plasmon_eV": 13.98, "interband_onset_eV": null, "reflectance_percent": {"450 nm": 45, "550 nm": 47, "633 nm": 45, "650 nm": 47}, "permittivity_at_633_nm": {"ε1": 7.1, "ε2": 13}, "dip_in_reflectance": {"wavelength_nm": 480, "reflectance_percent": 44}, "interband_ε2": {"0.5 eV": 20, "0.75 eV": 11, "1 eV": 9.1, "1.25 eV": 14, "1.5 eV": 21, "2 eV": 14, "3 eV": 15, "5 eV": 8.2}, "colour_CIELAB": {"L*": 73, "a*": -1, "b*": 1, "C*": 2}, "sunlight_absorbed_by_an_opaque_piece_percent": 49, "daylight_through_a_10_nm_film_percent": 27, "width_of_hyperbolic_range_eV": 0.0, "absorption_of_a_small_sphere_in_water_um2_per_um3": {"400 to 700 nm": 13, "700 to 1350 nm": 7.0}, "mean_interband_ε2_from_800_to_2500_nm": 13}, "structure": {"cell": {"a": 11.033, "b": 4.217, "c": 8.402, "beta": 102.25}, "sites": [["Y", "2a", 0, 0, 0], ["Y", "4i", 0.3354, 0, 0.3316], ["Ga", "4i", 0.0585, 0, 0.3923], ["Ga", "4i", 0.2825, 0, 0.9494], ["Al", "4i", 0.3885, 0, 0.722]], "relaxed_in": "r²SCAN", "starting_structure": "a calculated one from the Alexandria database"}, "ground_state": {"method": "r²SCAN", "program": "dft", "energy_above_hull_meV_per_atom": 18, "magnetic_order": "none"}, "notes_on_the_results": {"notes": ["The free electrons' plasma energy is 4.29 eV (4.6 at 32° from c, 4.5 along b and 3.8 at 44° from a). The plasmon is given for light polarised in the direction in which the crystal conducts best. That polarisation's ε₁ first rises through zero at 1.00 eV, but with an ε₂ of 11 that is too damped to count as a plasmon. The lowest zero that is sharp, or has little loss, is the plasmon at 13.98 eV.", "Up to 8 eV, the mean ε₂ of the transitions between bands has local peaks of 22 at 1.6 eV and 18 at 3.4 eV. For light polarised in the direction in which the crystal conducts best, the ε₂ of the transitions between bands is already over 1 at 0.3 eV, the lowest energy that is looked at, so no onset is given. A clear window, in which it stays under 1 just above the plasmon, is looked for only where the plasmon lies under 5 eV.", "At 633 nm, depending on the polarisation, the reflectance runs from 44 to 47%, a contrast of 2 points by the unrounded values.", "Between 0.5 and 5 eV, a small sphere of it in water absorbs with its most prominent peak at 0.99 eV, where its cross-section for each volume is 8.9 μm² per μm³ and ε is −7.3 + 10i for the polarisation that absorbs most. By 5 eV that cross-section has risen further, to 60. The sphere's plasmon needs ε₁ near −3.5 and a small ε₂.", "From 2.91 eV to 3.55 eV, ε₁ is negative for one polarisation and positive for another, and that is the widest of several such stretches. But to count as hyperbolic it has to be larger in size than ε₂ in both, and no such range is 0.05 eV wide. Within that stretch it comes nearest at 3.20 eV, where ε is −1.9 + 13i at 42° from a and 7.8 + 17i along b."]}, "run_times": {"this_property": ["r²SCAN single point with independent-particle optics (9 atoms, 300 k-points, 70 empty bands): 46 min on 4 vCPUs (Intel Xeon)."]}}